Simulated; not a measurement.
{"material": "amorphous SiO₂/largely crystalline HfO₂ with an oxide layer of 75% Ac and 25% Gd", "family": "dipole layers between amorphous silica and largely crystalline hafnia", "design": {"dopant": "Gd", "codopant": "Ac", "share": 75}, "added_cations_1e14_per_cm2": {"Ac": 5.44, "Gd": 1.81}, "method": "Learned potentials made this structure. NEP89 quenched the two films, and PET-MAD relaxed them, and then, with every mass set to 25 u, melted the middle of the stack at 5000 K, held it at 3200 K for 4.5 ps, cooled it to 1400 K in 9 ps and then to 100 K, and relaxed it. r²SCAN in VASP at 420 eV (PAW, Γ point, dipole correction) then relaxed it for up to 12 steps, towards 0.12 eV/Å. Atoms tagged 0 stayed where the potentials put them, and those tagged 2 moved as one body. A threshold shift is the vacuum step of a blank, which is the same stack with a layer of HfO₂, less this stack's. The learned potential is poor for open 4f shells, so it melted Y in place of Gd, and only the DFT relaxation tells the two apart. There Gd is trivalent, with its 4f electrons held in the core, so their levels are left out of the gap. Our DFT code has no PAW file of Eu, Gd or Yb with 4f in the core, so VASP calculated these cells. The undoped ones are our DFT code's.", "check_against_measurements": "This method missed its check: for six elements, differences between mean shifts were 0.32 V off, where 0.25 was allowed and predicting no change gives 0.44. That supports a large change's direction, and not its size. The other quantities are unchecked. No measured shift was compared for Ac. Measured with Gd alone, in other stacks: about −0.35 V from a cap of unknown dose, though +0.11 V without the gate's silicon overlayer (Caraveo-Frescas et al., Applied Physics Letters, 2012).", "limits": "There is no silicon channel, gate metal or fixed charge, and the layer was put at the interface by hand. The potentials have no explicit long-range electrostatics. PET-MAD's energies favour large dipoles more than r²SCAN's do, so it probably exaggerates differences between layers. The slab's free faces can set its gap. The melt's height is fixed by an assumed volume for each oxide, which the added thickness mostly repeats.", "note": "This is one small glass. Its step scatters from glass to glass by 0.6 to 1.2 V, depending on the layer, so only the mean of many is a prediction. A state's shares are of its weight inside VASP's PAW spheres, and another division would give other shares.", "zero_of_the_shifts": "The blank only adds HfO₂ to HfO₂, which should shift nothing, yet its vacuum step lies 0.26 ± 0.05 V from that of the stack with no layer, for an unknown cause. So the zero of these shifts is unsure by about that much, and those from the blank were mostly more negative than the measured ones.", "threshold_shift_of_all_cells_V": {"mean": -0.62, "standard_error": 0.065, "cells": 128, "mean_from_the_stack_with_no_layer": -0.355}, "r2SCAN": {"vacuum_step_hafnia_less_silica_eV": -1.193, "slab_gap_eV": 3.977, "highest_filled_state_shares": {"Si": 0.01, "O": 0.94, "Hf": 0.0, "Gd": 0.01, "Ac": 0.04}, "lowest_empty_state_shares": {"Si": 0.0, "O": 0.14, "Hf": 0.86, "Gd": 0.0, "Ac": 0.0}, "threshold_shift_V": -0.889, "largest_force_left_eV_per_angstrom": 0.134, "dopants": {"Ac": {"effective_coordination_number": 5.51, "oxygen_bond_angstrom": 2.536, "share_of_its_oxygens_on_Si": 0.46, "share_of_its_oxygens_on_Hf": 0.5}, "Gd": {"effective_coordination_number": 4.89, "oxygen_bond_angstrom": 2.284, "share_of_its_oxygens_on_Si": 0.73, "share_of_its_oxygens_on_Hf": 0.18}}, "Si_O_Si_bridges": 42, "oxygens_on_one_Si": 12, "O_O_bonds": 0}, "structure_from_the_learned_potentials": {"cell_angstrom": [10.5, 10.5, 29.0], "elements": "Si Si Si O O Si O Si O O O O O Si O Si O Si O O O Si O O Si O O O O O Si Si Si O Si Si O Si O O O O Si O Si O O O O O Si Si O O O Si Si O O O Si O O Si O O O O O O O O Hf O O O Hf O O O O O O O O O O O Hf Hf O O O O Hf O Hf Hf Hf Hf Hf O O O O Hf O Hf O Hf Hf O O O O Hf O O Hf O Hf Hf Hf O O Hf Hf O Hf Hf O O O O Hf O O O O O O O O O Gd O Gd O O O Ac Ac Ac O O Ac O O O Ac O O Ac O", "tags": "10000010011110101010001000001111110011000001101000111111111011110110100012221221221222211111122111212121121212221121112221122111221221211122122111111111111111111111", "positions_angstrom": [[4.04, 5.031, 11.376], [4.351, 6.326, 8.592], [2.448, 8.462, 7.744], [2.838, 4.144, 5.903], [7.627, 9.33, 5.046], [5.653, 1.527, 7.493], [5.179, 0.723, 8.806], [7.677, 0.293, 5.74], [6.146, 0.677, 6.174], [3.591, 2.985, 14.19], [9.005, 5.362, 12.019], [3.865, 6.088, 10.145], [3.302, 8.18, 12.673], [7.079, 5.138, 5.846], [7.325, 10.303, 13.609], [1.261, 4.443, 6.153], [1.526, 3.764, 10.164], [0.442, 7.311, 6.094], [3.96, 9.904, 10.793], [1.574, 8.473, 6.36], [0.241, 3.421, 5.352], [9.214, 2.897, 5.668], [7.299, 3.759, 10.84], [8.537, 1.519, 5.009], [8.112, 7.9, 5.676], [5.745, 7.101, 8.434], [7.882, 7.853, 7.297], [10.353, 6.924, 7.545], [9.498, 4.202, 9.608], [0.152, 10.332, 11.13], [0.093, 7.549, 9.01], [9.292, 10.122, 10.24], [5.825, 5.473, 13.754], [0.518, 6.229, 9.888], [7.291, 6.694, 8.286], [4.309, 4.074, 6.582], [5.918, 8.703, 12.129], [7.455, 9.204, 12.441], [3.362, 9.729, 8.092], [4.557, 2.524, 6.894], [8.149, 4.062, 5.284], [8.451, 0.153, 7.158], [8.473, 1.536, 8.026], [9.515, 8.625, 9.592], [3.787, 0.162, 9.375], [7.405, 5.312, 7.438], [1.451, 8.434, 9.033], [3.285, 7.091, 7.658], [7.002, 2.208, 8.096], [9.685, 7.836, 5.242], [4.39, 9.308, 12.301], [8.371, 4.916, 10.586], [7.939, 6.308, 9.725], [2.832, 5.133, 12.487], [9.704, 1.786, 12.649], [0.51, 0.934, 12.353], [2.53, 2.614, 10.68], [9.151, 0.996, 9.397], [1.821, 1.892, 11.973], [4.376, 4.826, 8.016], [3.07, 4.506, 14.003], [5.395, 5.42, 12.17], [3.94, 3.425, 10.973], [0.504, 4.634, 9.302], [0.984, 4.418, 7.773], [2.785, 1.43, 9.596], [4.375, 10.418, 13.505], [9.368, 2.627, 7.266], [7.926, 10.115, 11.114], [7.318, 6.586, 5.111], [1.026, 5.926, 5.516], [5.529, 4.662, 5.656], [1.033, 10.135, 19.871], [3.747, 6.486, 22.168], [6.234, 1.239, 23.927], [3.747, 9.985, 22.17], [6.56, 2.991, 19.758], [6.276, 6.486, 21.97], [1.029, 6.482, 21.991], [5.147, 4.772, 20.352], [6.233, 4.737, 23.925], [3.435, 1.232, 23.988], [5.102, 1.199, 20.269], [8.674, 8.233, 23.991], [0.989, 4.732, 23.948], [6.234, 8.242, 23.92], [9.003, 2.979, 22.176], [7.922, 6.477, 18.211], [6.485, 10.058, 19.901], [4.112, 8.246, 18.408], [5.157, 8.226, 20.276], [10.262, 4.775, 20.186], [10.412, 3.074, 18.231], [6.276, 9.992, 21.966], [2.286, 6.483, 23.571], [5.344, 9.986, 18.237], [1.032, 6.383, 19.92], [9.048, 4.763, 18.309], [10.121, 1.23, 22.471], [1.156, 3.628, 16.566], [7.527, 9.984, 23.555], [7.572, 1.181, 19.425], [1.03, 9.984, 21.99], [4.014, 1.107, 16.477], [2.355, 1.253, 20.098], [2.285, 2.981, 23.571], [8.051, 9.246, 17.054], [10.118, 4.73, 22.473], [5.142, 6.348, 18.331], [7.527, 6.483, 23.558], [2.286, 9.983, 23.571], [9.003, 9.981, 22.174], [2.75, 4.992, 17.028], [10.355, 1.246, 20.334], [6.278, 2.982, 21.968], [1.143, 2.887, 19.866], [2.728, 9.746, 18.725], [7.611, 3.381, 17.828], [7.526, 2.98, 23.557], [3.434, 8.233, 23.987], [4.865, 4.735, 22.452], [3.73, 4.796, 18.777], [6.541, 6.427, 19.816], [1.031, 2.977, 21.989], [3.749, 2.984, 22.172], [9.069, 8.224, 18.415], [3.762, 1.146, 18.58], [2.283, 4.662, 20.114], [4.864, 8.237, 22.449], [4.866, 1.235, 22.451], [6.703, 4.098, 14.028], [0.99, 8.234, 23.948], [8.673, 4.73, 23.989], [6.983, 1.302, 15.85], [10.119, 8.233, 22.473], [0.095, 8.23, 20.315], [1.698, 4.771, 14.78], [0.965, 1.895, 15.737], [0.99, 1.234, 23.948], [8.676, 1.229, 23.99], [3.874, 8.25, 16.44], [9.004, 6.482, 22.179], [3.433, 4.734, 23.986], [9.944, 4.745, 16.394], [2.714, 1.036, 14.64], [7.647, 4.682, 20.006], [8.844, 6.309, 13.897], [4.388, 5.36, 14.59], [1.141, 10.386, 13.425], [2.46, 2.824, 18.203], [5.617, 3.089, 16.074], [1.046, 8.06, 12.296], [1.783, 6.991, 16.151], [0.01, 6.681, 18.158], [10.376, 9.841, 18.245], [6.013, 9.598, 15.606], [7.718, 8.406, 19.891], [6.696, 6.698, 14.304], [8.618, 8.123, 12.685], [8.952, 1.168, 17.246], [4.972, 3.056, 18.446], [0.304, 7.277, 14.309], [7.433, 2.187, 12.511], [2.656, 6.925, 18.9]]}, "structure_after_r2SCAN": {"cell_angstrom": [10.5, 10.5, 29.0], "elements": "Si Si Si O O Si O Si O O O O O Si O Si O Si O O O Si O O Si O O O O O Si Si Si O Si Si O Si O O O O Si O Si O O O O O Si Si O O O Si Si O O O Si O O Si O O O O O O O O Hf O O O Hf O O O O O O O O O O O Hf Hf O O O O Hf O Hf Hf Hf Hf Hf O O O O Hf O Hf O Hf Hf O O O O Hf O O Hf O Hf Hf Hf O O Hf Hf O Hf Hf O O O O Hf O O O O O O O O O Gd O Gd O O O Ac Ac Ac O O Ac O O O Ac O O Ac O", "tags": "10000010011110101010001000001111110011000001101000111111111011110110100012221221221222211111122111212121121212221121112221122111221221211122122111111111111111111111", "positions_angstrom": [[3.997, 5.136, 11.36], [4.351, 6.326, 8.592], [2.448, 8.462, 7.744], [2.838, 4.144, 5.903], [7.627, 9.33, 5.046], [5.653, 1.527, 7.493], [5.175, 0.717, 8.791], [7.677, 0.293, 5.74], [6.146, 0.677, 6.174], [3.54, 3.236, 14.101], [9.086, 5.404, 12.002], [3.813, 6.145, 10.107], [3.22, 8.26, 12.647], [7.079, 5.138, 5.846], [7.35, 10.296, 13.508], [1.261, 4.443, 6.153], [1.467, 3.741, 10.181], [0.442, 7.311, 6.094], [3.873, 9.967, 10.768], [1.574, 8.473, 6.36], [0.241, 3.421, 5.352], [9.214, 2.897, 5.668], [7.269, 3.817, 10.936], [8.537, 1.519, 5.009], [8.112, 7.9, 5.676], [5.745, 7.101, 8.434], [7.882, 7.853, 7.297], [10.353, 6.924, 7.545], [9.45, 4.209, 9.581], [0.134, 10.355, 11.135], [0.086, 7.541, 9.008], [9.284, 10.144, 10.226], [5.732, 5.854, 13.721], [0.51, 6.216, 9.865], [7.291, 6.694, 8.286], [4.309, 4.074, 6.582], [5.84, 8.793, 12.021], [7.405, 9.202, 12.326], [3.362, 9.729, 8.092], [4.557, 2.524, 6.894], [8.149, 4.062, 5.284], [8.451, 0.153, 7.158], [8.473, 1.536, 8.026], [9.54, 8.633, 9.606], [3.76, 0.2, 9.352], [7.405, 5.312, 7.438], [1.449, 8.423, 9.026], [3.285, 7.091, 7.658], [7.002, 2.208, 8.096], [9.685, 7.836, 5.242], [4.316, 9.369, 12.258], [8.367, 4.93, 10.62], [7.947, 6.319, 9.719], [2.748, 5.312, 12.409], [9.75, 1.855, 12.646], [0.508, 0.946, 12.355], [2.527, 2.649, 10.683], [9.209, 1.004, 9.358], [1.866, 1.866, 11.972], [4.376, 4.826, 8.016], [2.995, 4.746, 13.932], [5.319, 5.627, 12.15], [3.893, 3.523, 10.994], [0.462, 4.62, 9.3], [0.984, 4.418, 7.773], [2.803, 1.509, 9.553], [4.344, 10.526, 13.427], [9.368, 2.627, 7.266], [7.884, 10.138, 11.018], [7.318, 6.586, 5.111], [1.026, 5.926, 5.516], [5.529, 4.662, 5.656], [0.976, 10.497, 19.682], [3.704, 6.842, 21.952], [6.191, 1.596, 23.711], [3.704, 10.342, 21.954], [6.471, 3.328, 19.537], [6.233, 6.843, 21.755], [0.986, 6.838, 21.776], [5.091, 5.155, 20.168], [6.19, 5.094, 23.709], [3.392, 1.588, 23.772], [5.052, 1.546, 20.08], [8.631, 8.59, 23.775], [0.946, 5.089, 23.732], [6.191, 8.599, 23.705], [8.96, 3.335, 21.96], [7.886, 6.84, 18.053], [6.445, 10.415, 19.69], [4.045, 8.634, 18.264], [5.107, 8.58, 20.106], [10.187, 5.135, 20.013], [10.288, 3.448, 18.067], [6.233, 10.349, 21.751], [2.243, 6.84, 23.355], [5.277, 10.311, 18.073], [0.963, 6.705, 19.713], [8.947, 5.081, 18.112], [10.078, 1.587, 22.255], [1.04, 3.904, 16.402], [7.484, 10.34, 23.339], [7.491, 1.543, 19.218], [0.987, 10.34, 21.774], [3.976, 1.398, 16.353], [2.302, 1.602, 19.972], [2.242, 3.338, 23.355], [7.962, 9.631, 17.002], [10.075, 5.087, 22.257], [5.114, 6.744, 18.159], [7.484, 6.84, 23.342], [2.242, 10.34, 23.356], [8.96, 10.338, 21.958], [2.638, 5.236, 16.937], [10.3, 1.595, 20.138], [6.235, 3.338, 21.752], [1.074, 3.21, 19.653], [2.664, 10.093, 18.594], [7.491, 3.707, 17.653], [7.483, 3.337, 23.341], [3.391, 8.59, 23.771], [4.822, 5.092, 22.236], [3.702, 5.269, 18.614], [6.51, 6.798, 19.633], [0.988, 3.334, 21.773], [3.706, 3.341, 21.956], [9.03, 8.58, 18.276], [3.668, 1.495, 18.414], [2.201, 4.976, 19.866], [4.821, 8.593, 22.233], [4.823, 1.592, 22.235], [6.751, 4.596, 14.064], [0.947, 8.591, 23.732], [8.63, 5.087, 23.773], [7.017, 1.722, 15.37], [10.076, 8.59, 22.257], [0.026, 8.574, 20.114], [1.607, 4.992, 14.681], [0.832, 2.178, 15.584], [0.947, 1.591, 23.732], [8.633, 1.586, 23.774], [3.794, 8.595, 16.325], [8.961, 6.839, 21.963], [3.39, 5.091, 23.77], [9.77, 5.027, 16.186], [2.67, 1.239, 14.517], [7.561, 5.025, 19.797], [8.725, 6.318, 13.92], [4.287, 5.632, 14.541], [1.091, 10.431, 13.472], [2.246, 2.955, 17.951], [5.521, 3.415, 15.921], [0.92, 8.043, 12.197], [1.71, 7.291, 16.0], [-0.043, 7.007, 17.972], [10.335, 10.187, 18.059], [5.941, 9.821, 15.434], [7.668, 8.756, 19.736], [6.525, 7.142, 14.25], [8.549, 8.099, 12.524], [8.927, 1.496, 16.952], [4.819, 3.428, 18.301], [0.143, 7.406, 14.254], [7.466, 2.256, 12.74], [2.628, 7.255, 18.765]]}, "run_times": ["melt and quench of 2 cells with the learned potential PET-MAD, 64 runs (164 atoms): 2,941 to 5,178 s each on 4 vCPUs (AMD EPYC, Intel Xeon).", "r²SCAN relaxation in VASP, 128 runs (164 atoms): 1,108 to 4,688 s each on 16 vCPUs (AMD EPYC, Intel Xeon).", "HSE06 single point in VASP, 4 runs (164 atoms): 1,620 to 2,258 s each on 16 vCPUs (AMD EPYC, Intel Xeon)."]}